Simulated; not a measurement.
{"formula": "BaPt4In4", "space_group": "P4_2/nmc", "property": "electric field gradients and quadrupole couplings", "method": {"name": "r²SCAN", "program": "dft", "known_error": "These runs use's own PAW data, which differ from the ground state's."}, "notes": ["The gradients are for atoms at rest. Vzz is the tensor's principal value of largest size. A coupling is the size of eQVzz/h, for the isotope's tabulated quadrupole moment Q (Stone, IAEA, INDC(NDS)-0833, 2021).", "Spin–orbit coupling is left out, which can move the gradients at and beside Pt and In. In our tests it moved some heavy elements' by next to nothing, and Bi's in Bi₂Se₃ by over half.", "We haven't compared a gradient at Pt with measurement, so the known error doesn't cover it."], "caution": "Some of these results are doubtful; see the notes after them.", "values": {"sites": {"Ba": {"Vzz_1e21_V_per_m2": -6.47, "asymmetry": 0.0, "isotope": "137Ba", "quadrupole_coupling_size_MHz": 36.9, "highest_NQR_line_MHz": 18.4}, "Pt": {"Vzz_1e21_V_per_m2": -19.4, "asymmetry": 0.3, "Vzz_axis": "at 23° to its shortest bond (to Pt)"}, "In": {"Vzz_1e21_V_per_m2": 4.81, "asymmetry": 0.5, "isotope": "115In", "quadrupole_coupling_size_MHz": 89.7, "highest_NQR_line_MHz": 14.6}}}, "structure": {"origin_choice": 2, "cell": {"a": 6.808, "c": 8.856}, "sites": [["Ba", "2a", 0.75, 0.25, 0.75], ["Pt", "8g", 0.25, 0.0532, 0.5713], ["In", "8g", 0.25, 0.0006, 0.876]], "relaxed_in": "r²SCAN", "starting_structure": "a calculated one from the Alexandria database"}, "ground_state": {"method": "r²SCAN", "program": "dft", "energy_above_hull_meV_per_atom": 26, "magnetic_order": "none"}, "notes_on_the_results": {"notes": ["By Löwdin's projections in the DFT code, Pt's d orbitals hold 9.16 electrons, and dxy + dx²−y² − (dxz + dyz)/2 − dz² is +0.11, with z along the axis of Vzz. These counts move charge from anions to cations, so they compare only between sites with like neighbours, and to about 0.03 electron. A positive imbalance makes Vzz more positive, but uneven p orbitals, which aren't counted, often outweigh it.", "The gradient at Pt is what is left of large parts that cancel.", "At Ba and In, a coarser mesh of k-points may change the gradient by up to a quarter, or by 0.04 × 10²¹ V/m² where it is small."]}, "run_times": {"this_property": ["r²SCAN single point with electric field gradients (18 atoms, 490 k-points): 3.3 min on 4 vCPUs (Intel Xeon).", "r²SCAN single point with electric field gradients on a coarser k-mesh as a check (18 atoms, 200 k-points): 53 s on 4 vCPUs (Intel Xeon).", "r²SCAN single point (18 atoms, 200 k-points): 56 s on 4 vCPUs (AMD EPYC).", "Together these used 21 vCPU-minutes."]}}